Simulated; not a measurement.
{"formula": "BaCuScSe3", "space_group": "Cmcm", "property": "core-level binding energy in X-ray photoemission", "of": {"line": "Sc 2p3/2"}, "method": {"name": "HSE06 without the valence electrons' spin–orbit coupling, with a core electron taken out of one atom in a supercell of 36 atoms, and the valence electrons relaxed (ΔSCF)", "program": "dft", "known_error": "In our tests without moments, this calculation in HSE06 missed 25 measured lines of B to Ti by 0.45 eV on average, mostly on the low side."}, "notes": ["The hole leaves the supercell charged. The DFT code adds 0.28 eV for its periodic images, with the electrons' permittivity of 6.7 to 8.4 that it gives in r²SCAN.", "Counted from the valence band's top, an energy tells as much of that top as of the atom's charge, and a spectrum that is counted from the Fermi level would lie higher.", "The energies are the calculation's own, with no measured line to set their scale. In the supercell, the DFT code's search for a lower state of the electrons was off. Satellites, vibrations and surfaces are left out.", "The remaining notes are on the crystal's structure and ground state.", "r²SCAN puts Cu's and Ag's filled d levels too high, so such a compound's gap is typically 0.6 to 1.1 eV too narrow, and can close."], "values": {"binding_energy_from_the_valence_band_top_eV": 399.87, "counted_from": "the valence band's top"}, "structure": {"cell": {"a": 4.061, "b": 13.928, "c": 10.247}, "sites": [["Ba", "4c", 0, 0.2525, 0.25], ["Cu", "4c", 0, 0.5329, 0.25], ["Sc", "4a", 0, 0, 0], ["Se", "4c", 0, 0.9345, 0.25], ["Se", "8f", 0, 0.3709, 0.5532]], "relaxed_in": "r²SCAN", "starting_structure": "a calculated one, made by putting other elements into a structure from the Materials Project or the Crystallography Open Database and relaxing it with the learned potential PET-OMat"}, "ground_state": {"method": "r²SCAN", "program": "dft", "energy_above_hull_meV_per_atom": 0, "magnetic_order": "none"}, "run_times": {"this_property": ["HSE06 single point (12 atoms, 24 k-points): 20 s on 16 vCPUs (Intel Xeon).", "r²SCAN DFPT permittivity and Born charges with their ground state (12 atoms, 120 k-points, further k-points of its own for the field's response): 53 s on 16 vCPUs (AMD EPYC).", "pydefect, image-charge correction: 3 s on 4 vCPUs (AMD EPYC).", "HSE06 ΔSCF core-level binding energy from a ground state and a spin-polarised core-hole run (36 atoms, 8 k-points): 20 min on 32 vCPUs (AMD EPYC).", "r²SCAN single point (12 atoms, 24 k-points): 7 s on 4 vCPUs (Intel Xeon).", "r²SCAN ΔSCF core-level binding energy from a ground state and a spin-polarised core-hole run, with its final state rejected (36 atoms, 8 k-points): 67 s on 16 vCPUs (AMD EPYC).", "Together these used 11 vCPU-hours."]}}